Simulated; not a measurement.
{"formula": "ZnIn2O4", "space_group": "Fd-3m", "property": "elastic stiffness", "method": {"name": "r²SCAN, from the stresses under strains of about 1% with the atoms relaxed, at 0 K", "program": "dft", "known_error": "In our tests of r²SCAN on semiconductors and insulators without moments, the bulk modulus was typically 6% from the measured one (167 crystals), and the shear modulus 4%, mostly too high (57)."}, "notes": ["The constants are the independent ones, in Voigt's notation.", "The first three moduli are a polycrystal's, as Hill's means of Reuss's and Voigt's bounds, and they give the sound speeds and the Debye temperature. The hydrostatic bulk modulus is a single crystal's, in the limit of zero pressure. The minimum conductivity is Cahill's estimate of what vibrations alone would carry in the same solid fully disordered, at high temperature, and isn't the crystal's.", "An elastically stable crystal can still have unstable vibrations.", "The remaining notes are on the crystal's structure and ground state.", "The gap of an oxide of Zn, Cd, In or tetravalent Sn in r²SCAN is often half the real one."], "caution": "The crystal's structure or ground state is in some doubt; see the notes after the results.", "structure": {"origin_choice": 2, "cell": {"a": 8.925}, "sites": [["Zn", "8a", 0.125, 0.125, 0.125], ["In", "16d", 0.5, 0.5, 0.5], ["O", "32e", 0.256, 0.256, 0.256]], "relaxed_in": "r²SCAN", "starting_structure": "a calculated one from the Materials Project"}, "values": {"bulk_modulus_GPa": 157, "shear_modulus_GPa": 64.5, "young_modulus_GPa": 170, "poisson_ratio": 0.32, "elastically_stable": true, "elastic_constants_GPa": {"C11": 224, "C12": 123, "C44": 76.1}, "density_g_per_cm3": 6.71, "hydrostatic_bulk_modulus_GPa": 157, "bulk_modulus_bounds_GPa": [157, 157], "shear_modulus_bounds_GPa": [63.1, 65.8], "universal_anisotropy_index": 0.21, "bulk_over_shear_modulus": 2.43, "young_moduli_along_x_y_z_GPa": [136, 136, 136], "linear_compressibilities_along_x_y_z_per_TPa": [2.12, 2.12, 2.12], "longitudinal_sound_speed_km_per_s": 6.02, "transverse_sound_speed_km_per_s": 3.1, "mean_sound_speed_km_per_s": 3.47, "debye_temperature_K": 443, "minimum_lattice_thermal_conductivity_W_per_m_K": 1.2}, "ground_state": {"method": "r²SCAN", "program": "dft", "energy_above_hull_meV_per_atom": 33, "magnetic_order": "none"}, "notes_on_the_results": {"notes": ["The remaining notes are on the crystal's structure and ground state.", "Learned potentials relaxed some other structures of this formula and put them higher, and DFT didn't calculate them, so one may still be lower."]}, "run_times": {"this_property": ["r²SCAN relaxation in a fixed cell for the elastic constants, 2 runs (14 atoms, 5×5×5 k-mesh, 3 steps): 11 to 12 s each on 4 vCPUs (AMD EPYC 9R45)."]}}